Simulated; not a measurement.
{"formula": "KBa2PaSe5", "space_group": "Immm", "property": "spin–orbit splittings at the band edges", "method": {"name": "r²SCAN with spin–orbit coupling", "program": "dft", "known_error": "In our tests on 11 semiconductors with no atom heavier than tellurium, r²SCAN's split-off energies were typically 5% under the measured ones (in Carrier and Wei, arXiv:cond-mat/0403409), while its gaps are usually too narrow, and its spin splittings have had only one test against measurement (Sakano et al., arXiv:1205.3005)."}, "notes": ["The bands, and so the gap, were made self-consistent with spin–orbit coupling, with no atom moved.", "The crystal has an inversion, which with time reversal keeps every level twofold, so no band's spins are split.", "Coordinates of k are in the reciprocal axes of the conventional cell.", "The remaining notes are on the crystal's structure and ground state.", "Few compounds of Pa have been made, so a missing competing phase is likelier than usual.", "The gap in r²SCAN+rVV10 is typically 20 to 30% too narrow, by our tests.", "With spin–orbit coupling a gap in r²SCAN+rVV10 is usually too narrow, so it needn't be nearer the real one than the gap without."], "structure": {"cell": {"a": 5.372, "b": 7.806, "c": 15.469}, "sites": [["K", "2a", 0, 0, 0], ["Ba", "4j", 0.5, 0, 0.2901], ["Pa", "2c", 0.5, 0.5, 0], ["Se", "2d", 0.5, 0, 0.5], ["Se", "8l", 0, 0.2392, 0.3687]], "relaxed_in": "r²SCAN+rVV10", "starting_structure": "a calculated one from the Alexandria database"}, "values": {"r²SCAN_gap_without_the_coupling_eV": 1.32, "r²SCAN_gap_with_the_coupling_eV": 1.14, "valence_top_at": "zone-boundary point k = (0, 0, 1)", "conduction_bottom_at": "zone-boundary point k = (0.5, 0, 0.5)", "valence_spin_splitting_meV": 0, "valence_spin_splitting_coefficient_α_eV_Å": 0, "conduction_spin_splitting_meV": 0, "conduction_spin_splitting_coefficient_α_eV_Å": 0}, "ground_state": {"method": "r²SCAN+rVV10", "program": "dft", "energy_above_hull_meV_per_atom": 66, "magnetic_order": "none"}, "notes_on_the_results": {"notes": ["Without the coupling, neither edge is a threefold level that lies clear of the other bands, so no split-off energy is given."]}, "run_times": {"this_property": ["r²SCAN single point, 2 runs (9 atoms): 17 s (36 k-points) and 18 s (135 k-points) on 4 vCPUs (Intel Xeon).", "r²SCAN single point with band energies, 2 runs (9 atoms, 36 k-points): 40 s (bands at 49 k-points) and 40 s (bands at 39 k-points) on 4 vCPUs (Intel Xeon).", "r²SCAN+SOC single point with band energies (9 atoms, 36 k-points, with a search for the band edges over many further k-points): 12 s on 16 vCPUs (Intel Xeon).", "Together these used 11 vCPU-minutes."]}}